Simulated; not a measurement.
{"formula": "ErH3", "space_group": "Fm-3m", "property": "plasma frequency and Fermi velocity", "method": {"name": "r²SCAN", "program": "Our DFT code and BoltzTraP2 26.3.1", "known_error": "In our tests on 28 metals, its plasma frequencies missed the measured ones by 13% in the median and were mostly too high, most of all in the magnets Fe and FeSn, at 1.7 and 2.6 times the measured."}, "notes": ["BoltzTraP2 interpolated the bands from 511 irreducible k-points. The sums over the Fermi surface are at 300 K, without spin–orbit coupling. The plasma frequency is Drude's, unscreened. All electrons are taken to have one mean free path λ, which isn't calculated. Correlations that make electrons heavier are left out.", "The remaining notes are on the crystal's structure and ground state.", "Er is calculated as trivalent, with its 4f electrons held in the core, so their moment and levels are left out. Its PAW file is pslibrary's, regenerated with an added f projector that was set by agreement with VASP."], "caution": "The crystal's structure or ground state is in some doubt; see the notes after the results.", "values": {"plasma_frequency_eV": 1.6, "rms_fermi_velocity_1e5_m_per_s": 3.39, "resistivity_times_mean_free_path_1e-16_ohm_m2": 78.4}, "structure": {"cell": {"a": 5.067}, "sites": [["Er", "4a", 0, 0, 0], ["H", "4b", 0.5, 0.5, 0.5], ["H", "8c", 0.25, 0.25, 0.25]], "relaxed_in": "r²SCAN", "starting_structure": "a calculated one from the Open Quantum Materials Database"}, "ground_state": {"method": "r²SCAN", "program": "our DFT code", "energy_above_hull_meV_per_atom": 91, "magnetic_order_without_4f_moments": "none"}, "repeats": [{"of": "a sum over the Fermi surface", "report": ["Fermi surface at 300 K, on the structure that our DFT code relaxed, by BoltzTraP2 on VASP's bands in r²SCAN without spin–orbit coupling.", "The plasma frequency is 1.62 eV in all directions. The root-mean-square velocity is 3.39 × 10⁵ m/s. On its own k-mesh and at 300 K, this sum has 0.071 states per eV and atom at the Fermi level.", "With one mean free path for all electrons, the resistivity times that path is 76.4 × 10⁻¹⁶ Ω m² in all directions.", "Each run chooses its own uniform k-mesh, which here has 17,576 points, so part of any difference from another run may be the mesh's.", "The f projector that our DFT code uses for Er was set by agreement with VASP, so the two codes aren't wholly independent here."], "run_times": {"this_calculation": ["BoltzTraP2, band interpolation and Boltzmann transport, 3 runs (4 atoms, 3 bands): from 7 s (84 irreducible k-points) to 10 s (195 irreducible k-points) on 4 vCPUs (AMD EPYC), summing to 24 s."]}}], "notes_on_the_results": {"notes": ["On their own k-mesh, these sums have 0.070 states per eV and atom at the Fermi level.", "The remaining notes are on the crystal's structure and ground state.", "The crystal lies 91 meV per atom above another structure of this formula, one from the Materials Project in space group P-3c1."]}, "run_times": {"this_property": ["Our DFT code, r²SCAN single point with band energies, 5 runs (4 atoms, 11×11×11 k-mesh): from 5 s (bands at 84 k-points) to 7 s (bands at 320 k-points) on 4 vCPUs (AMD EPYC), summing to 29 s.", "BoltzTraP2, band interpolation and Boltzmann transport, 3 runs (4 atoms, 3 bands): from 12 s (84 irreducible k-points) to 14 s (511 irreducible k-points) on 4 vCPUs (AMD EPYC), summing to 38 s.", "Together these used 4.5 vCPU-minutes."]}}